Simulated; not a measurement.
{"defect": "a dangling bond on Si, backed by three Si", "passivant": "SH", "place": "0.8 Å into the Si₀.₇₅Ge₀.₂₅ from interface 2, strained Si₀.₇₅Ge₀.₂₅(001) under SiO₂", "stack": "SiO₂ on strained Si₀.₇₅Ge₀.₂₅(001)", "series": ["one dangling bond's passivants (at H110, a dangling bond on Si, backed by three Si) in a stack of SiO₂ on strained Si₀.₇₅Ge₀.₂₅(001), by the passivant", "SH on the dangling bonds in a stack of SiO₂ on strained Si₀.₇₅Ge₀.₂₅(001)", "SH, at the dangling bond that H110 leaves in a stack of SiO₂ on Si(001) (model 3), and in stacks of the same bonding, by the channel's share of Ge"], "model": "The clean cell has 208 atoms and is 10.9 × 10.9 Å in the plane. It repeats 18 Å of Si₀.₇₅Ge₀.₂₅ and 12 Å of amorphous SiO₂, with no vacuum. In the plane the Si₀.₇₅Ge₀.₂₅ has r²SCAN's lattice constant of Si (a = 5.444 Å). The alloy is ordered, but its atoms that bond to the film's anions are all Si, and so are those that bear H. Its band edges are those of a 16-atom cell of another order, which in r²SCAN lay within 0.06 eV (about 10% of the gap) of the mean of six random 64-atom ones. The film is one small, fully bonded network of about 2.2 g/cm³, which stands in for the glass. The channel's atoms with one, two and three bonds to O number 2, 5 and 2 at interface 1, and 2, 5 and 0 at interface 2. The cell has the bonds of a model of SiO₂ on Si(001). That is one of 48 networks that were annealed by switching bonds under a model of springs, with six H atoms on chosen sorts of site. The learned potential PET-MAD relaxed the lowest, and r²SCAN chose among eight for a low energy, a clean gap, a small field in the channel and a usual density. The cell was aged until 47 anneals and pushes with PET-MAD proposed nothing that r²SCAN put 0.01 eV lower. r²SCAN then relaxed its atoms and its period. A real interface has many local structures, and this is only one. The disorder of so small a cell leaves a built-in field of about 0.5 V/nm in the film, in HSE06, which shifts its levels with depth. The alloy's order has two planes of pure Si and two of half Ge in turn, which a trend with depth will follow. The three planes beside interface 2 have no Ge.", "method": "Plane-wave PAW DFT in our DFT code, with waves that fade out about a cutoff of 510 eV and end at 561, the one k-point (¼, ¼, ¼) and 0.01 eV of Gaussian smearing. The meta-GGA r²SCAN and the screened hybrid HSE06 each relaxed all the atoms, at a fixed lattice. The learned potential PET-MAD, which knows no charge, relaxed 12 starts of the bare defect and 80 with the passivant, and proposed their forms. Rough neutral single points, and then the relaxed states' orbitals, suggested which charges could be stable with the Fermi level between about -1.6 and 2.5 eV on HSE06's scale below. No charge past ±4 was tried, nor past ±2 in a cell that differs from the clean one only by an O atom or an added H. r²SCAN relaxed the likeliest forms, and any that were built by rule, with the charge +1, 0 or −1 when bare and 0 with the passivant. In each charge that the passivated one held, it also relaxed any new form among the lowest two that another learned potential found from those forms and 32 or more distortions. For the passivated defect that search had two rounds, whose starts and forms are counted together, repeats included. The second had more and other distortions, and handed up to twice as many forms to r²SCAN. HSE06 relaxed the lowest of them, and further starts. Each charge's lowest state was then solved again with a free spin and a search for lower electronic states. A charge counts only if it stays at the defect, and its periodic images are removed by this study's own solution of Komsa and Pasquarello's model for layered dielectrics. The single points are only of the charges that HSE06 holds. So small a cell can't show a shallow level. A layer's band edges are calculated apart, in the same functional on a k-mesh, and lined up by the potential at its inner atoms. They are the bulk material's, and lack a thin layer's confinement, though a monolayer's are those of the lone sheet. A crystal's have r²SCAN's shift from spin–orbit coupling, which nothing else has, and a glass's lie in the tails of its bands. No energy has vibrations or temperature.", "known_errors": "Against 10 measured activation energies of H₂'s reaction with dangling bonds and of the H's loss, with zero-point terms, HSE06 was 0.35 eV off on average (16% of their size). That missed our marks, but beat predicting no change between like cases. The others' mean misses were: HISS 0.36 eV (17%), r²SCAN 0.39 eV (18%). At the Si and Ge of a channel, its barriers counted from H₂ in the gas were on average 0.33 eV too low (21%), and its energies to free an H atom 0.48 eV too high (18%). Some of the measured barriers count from H₂ dissolved in the oxide, which could move that first error by 0.1 eV (6%) either way. Those are all in Si, SiGe, SiC or SiO₂, and no other material's, passivant's or step's energy was checked. r²SCAN's anharmonic X–H stretches were on average 2.6% from 12 measured ones, some of them on free surfaces. That failed our check, as it did no better between like cases than predicting no change. Against 10 measured levels of dangling bonds at Si and SiC under SiO₂, HSE06 was 0.58 eV off on average (28% of the gap). That failed our check, as it did no better between like cases than predicting no change. On Si its +1/0 levels were on average 0.31 eV too low (28%), and its 0/−1 levels 0.13 eV too high (12%). On SiC those of a C adatom over a second-layer C, which may not be the measured centre, were 2.01 eV too high (62%). Against 46 measured levels of main-group defects in bulk crystals, placed in the middle of such stacks' channels, HSE06 gave a value for 43, and was 0.13 eV off on average (7% of the gap). That missed our marks, but beat predicting no change between like cases. Against 24 measured levels of transition metals placed likewise, HSE06 was 0.18 eV off on average (13% of the gap). That passed our check. Against 9 measured levels in insulators, which are less surely assigned, HSE06 gave a value for 7, and was 0.54 eV off on average (8% of the insulator's calculated gap), mostly too low. That missed our marks, but beat predicting no change between like cases. Against 36 measured valence offsets at insulators, HSE06 was 0.73 eV off on average (36% of their size), mostly too low. That missed our marks, but beat predicting no change between like cases. HSE06's isotropic hyperfine couplings were a median of 22% from 9 measured ones. That missed our marks, but beat predicting no change between like cases. A 4×4 k-mesh moved r²SCAN's formation energies of seven defects by up to 0.03 eV (about 1%) in a stack on Si that is 12 Å wide, and a Si vacancy's by 0.18 eV (about 5%) in one of 11 Å. The search for forms had one round unless the method says two, and it can miss a lower one, above all in a glass. After one round, a harder search put some charge over 0.1 eV lower in r²SCAN in 18 of 70 random defects, by 0.55 eV on average (19% of those formation energies) and up to 1.3. After two, a third round did so in 8 of 50 others, by 0.47 eV on average (23% of those formation energies) and up to 1.0. A state with fewer than two unpaired electrons had our DFT code's light search for lower electronic states, and its standard one lowered none of 180 such states. In 139 defects, VASP's r²SCAN levels on the same structures differed by 0.02 eV on average (0.8% of the first layer's HSE06 gap). In 73 cases drawn at random, a wider search from another seed found a passivated form over 0.1 eV lower in r²SCAN for 21, by up to 3.44 eV (74% of its binding energy). In 69 cases, VASP's r²SCAN binding energy on the same structures differed by 0.03 eV on average (0.5%).", "notes": ["The stack was built round an H atom at this site, so a larger passivant may have less room than one that was there as the insulator grew.", "In each charge the search preferred forms in which the passivant stays as a cap on that atom. One with other bonds can be lower.", "Bare: At a level outside the gap of Si₀.₇₅Ge₀.₂₅, one of the two charges would in time give its carrier to those bands. It stays at the defect here, since this thin cell's gap is wider or its own atoms hold it.", "With the passivant: No other charge was run, as no form had an orbital at the defect that could take one in that range. This cell can't show a shallow level.", "With the passivant: The defect may have further levels in its own layer's wider gap, since a charge whose orbital lies in the bands of Si₀.₇₅Ge₀.₂₅ can't be kept on it here.", "With the passivant: In charge 0 it lies 0.6 Å into the amorphous SiO₂ from interface 2, strained Si₀.₇₅Ge₀.₂₅(001) under SiO₂."], "conventions": "Edges, levels and orbitals count from each functional's own valence edge of Si₀.₇₅Ge₀.₂₅, where that layer comes nearest to the bare defect. A built-in field makes that edge vary with depth, which moves any energy that changes the charge. A binding energy is what it takes to remove the passivant, and a reaction energy is negative where passivation gives energy off. A solid element has its r²SCAN structure, a dense k-mesh, and no spin unless it's Cr, Mn, Fe, Co or Ni. An energy at an edge or at mid-gap has the Fermi level there in Si₀.₇₅Ge₀.₂₅, and each defect in its lowest held charge. Atoms keep their numbers in the clean stack, added ones follow those, and z runs across the layers. Each near atom is at its periodic image nearest the defect, so a bond may cross the cell's edge. An IAO charge is an atom's charge in our DFT code's intrinsic atomic orbitals.", "band_edges_eV": {"HSE06": {"Si₀.₇₅Ge₀.₂₅": {"valence": 0.0, "conduction": 0.91}, "amorphous SiO₂": {"valence": -4.39, "conduction": 3.08}}, "HISS": {"Si₀.₇₅Ge₀.₂₅": {"valence": 0.0, "conduction": 1.17}, "amorphous SiO₂": {"valence": -4.91, "conduction": 3.64}}, "TASK": {"Si₀.₇₅Ge₀.₂₅": {"valence": 0.0, "conduction": 0.84}, "amorphous SiO₂": {"valence": -4.13, "conduction": 4.37}}, "r²SCAN": {"Si₀.₇₅Ge₀.₂₅": {"valence": 0.0, "conduction": 0.57}, "amorphous SiO₂": {"valence": -3.77, "conduction": 2.59}}, "G₀W₀ from HSE06, in the bulk crystal, on HSE06's scale, with no like correction to the defect's levels": {"known_error": "G₀W₀'s edges aren't shown to be better than the hybrids'. It has no vertex terms or vibrations, its gap of Si is 1.41 eV, or 26% over the 1.12 measured at room temperature, and a start from r²SCAN made seven crystals' gaps 6 to 15% narrower.", "Si₀.₇₅Ge₀.₂₅": {"valence": -0.55, "conduction": 0.63}}}, "binding_energy_eV": {"against a free SH radical": {"with both in charge 0": {"HSE06": 2.34, "HISS": 2.4, "r²SCAN": 2.47}, "at the valence edge": {"HSE06": 2.34, "HISS": 2.4, "r²SCAN": 2.47}, "at mid-gap": {"HSE06": 2.34, "HISS": 2.4, "r²SCAN": 2.47}, "at the conduction edge": {"HSE06": 2.1, "HISS": 2.23, "r²SCAN": 2.34}}}, "reaction_energy_at_mid-gap_eV": {"exchanging atoms with orthorhombic S₈ and H₂ molecules": {"HSE06": -0.99, "HISS": -1.16, "r²SCAN": -1.03}, "from H₂S, giving off 1/2 H₂": {"HSE06": -0.56, "HISS": -0.67, "r²SCAN": -0.75}}, "effect on the gap of Si₀.₇₅Ge₀.₂₅": {"bare, it has a deep level in the gap; with the passivant, it is neutral across the gap": ["HSE06", "HISS", "r²SCAN"]}, "lowest_held_charges_as_the_Fermi_level_rises_through_that_gap": {"bare": {"HSE06": ["0", "−1"], "HISS": ["0", "−1"], "TASK": ["0", "−1"], "r²SCAN": ["0", "−1"]}, "passivated": {"HSE06": ["0"], "HISS": ["0"], "r²SCAN": ["0"]}}, "charge_transition_levels_eV": {"bare": {"+1/0": {"HSE06": -0.31, "HISS": -0.24, "TASK": -0.58}, "0/−1": {"HSE06": 0.68, "HISS": 1.0, "TASK": 0.53, "r²SCAN": 0.44}}, "passivated": "No deep level was found."}, "agreement_of_the_functionals": {"spread_of_the_binding_energy_at_mid-gap": "0.13 eV, or 6% of HSE06's binding energy", "all_give_the_reaction_with_the_elements_one_sign": true, "all_give_one_effect_on_the_gap": true}, "bare_at_mid-gap_in_HSE06": [{"charge": "0", "net_spin_moment_mu_B": 1, "atoms": [{"atom": "Si7", "bonds_angstrom": {"Si15": 2.346, "Si16": 2.351, "Si8": 2.411}, "bond_angles_degrees": [109.3, 109.7, 110.1], "iao_charge": -0.02, "iao_charge_in_the_clean_stack": 0.1}], "largest_move_of_a_host_atom_angstrom": {"within 5 Å": 0.09, "beyond": 0.06}, "hirshfeld_spins": {"Si7": 0.56}, "hyperfine_couplings_MHz": [{"atom": "Si7", "isotope": "Si-29", "isotropic": -278.1, "principal_values": [-415.8, -210.5, -208.0]}, {"atom": "Si23", "isotope": "Si-29", "isotropic": -43.3, "principal_values": [-47.4, -42.2, -40.4]}, {"atom": "Si24", "isotope": "Si-29", "isotropic": -38.6, "principal_values": [-42.5, -37.6, -35.8]}, {"atom": "Si8", "isotope": "Si-29", "isotropic": -15.1, "principal_values": [-25.7, -10.8, -8.6]}], "localised_orbitals": [{"eV": -0.5, "spin": "up", "filling": 1.0, "share_on_the_near_atoms": 0.47, "largest_shares": {"Si7": 0.24}}, {"eV": 0.91, "spin": "down", "filling": 0.0, "share_on_the_near_atoms": 0.67, "largest_shares": {"Si7": 0.34, "Si8": 0.06}}], "included_correction_for_periodic_images_eV": 0.0}], "passivated_in_HSE06": [{"charge": "0", "net_spin_moment_mu_B": 0, "atoms": [{"atom": "S209", "bonds_angstrom": {"H210": 1.341, "Si7": 2.112}, "bond_angles_degrees": [97.6], "iao_charge": -0.23}, {"atom": "H210", "bonds_angstrom": {"S209": 1.341}, "iao_charge": 0.14}, {"atom": "Si7", "bonds_angstrom": {"S209": 2.112, "Si15": 2.355, "Si16": 2.373, "Si8": 2.414}, "bond_angles_degrees": [94.0, 100.7, 110.5, 110.8, 111.6, 127.8], "iao_charge": 0.19, "iao_charge_in_the_clean_stack": 0.1}], "new_bonds_angstrom": {"Si7–S209": 2.11, "S209–H210": 1.34}, "largest_move_of_a_host_atom_angstrom": {"within 5 Å": 0.25, "beyond": 0.21}, "included_correction_for_periodic_images_eV": 0.0, "near_atoms_angstrom": {"S209": [-0.59, 0.04, -0.51], "H210": [0.65, 0.17, -1.01], "Si7": [-0.06, -0.22, 1.52], "Si8": [1.65, 1.49, 1.46], "O185": [1.88, 1.94, -0.12], "O146": [1.97, -1.87, -1.67], "O186": [-0.61, -2.68, -1.73], "Si15": [-2.01, 0.54, 2.59], "O175": [-2.38, -2.49, 0.22], "Si16": [0.76, -2.19, 2.56], "O170": [-1.27, 2.44, -2.13], "Si128": [-2.16, -2.45, -1.4], "O167": [-2.83, -1.11, -2.02], "Si116": [0.82, -2.71, -2.47], "O161": [-3.02, 2.33, -0.13], "O159": [-0.2, 0.54, -3.79], "Si120": [-2.0, 3.28, -0.96], "Si140": [-1.3, 1.72, -3.59], "Si129": [2.93, 2.93, -0.87], "Si23": [-0.74, 1.9, 4.03], "Si24": [2.12, -0.88, 3.97]}}], "hydrogen's_vibrations_in_r²SCAN": {"charge": "0", "stretches_with_only_that_bond's_atoms_moving_per_cm": [{"bond": "S209–H210", "length_angstrom": 1.343, "with_H": {"harmonic": 2671, "anharmonic_fundamental": 2574}, "with_D": {"harmonic": 1918, "anharmonic_fundamental": 1867}}]}, "higher_forms_with_the_passivant": {"charge 0": {"r²SCAN": [{"eV_higher": 0.15, "net_spin_moment_mu_B": 0, "new_bonds_angstrom": {"Si7–S209": 2.12, "S209–H210": 1.34}}]}}, "run_times": ["r²SCAN relaxation in our DFT code, 10 runs (207 to 208 atoms): 37 to 139 s each on 16 vCPUs (AMD EPYC).", "search of the defect's forms with the learned potential PET-MAD, 3 runs (207 to 209 atoms): 106 to 704 s each on 16 vCPUs (AMD EPYC).", "r²SCAN single point with a search for lower states in our DFT code, 6 runs (207 to 208 atoms): 78 to 236 s each on 16 vCPUs (AMD EPYC).", "r²SCAN rough single points on the proposed forms in our DFT code, 6 runs (207 to 209 atoms): 39 to 143 s each on 16 vCPUs (AMD EPYC, AMD EPYC 9755, Intel Xeon).", "HSE06 relaxation in our DFT code, 3 runs (207 to 208 atoms): 174 to 420 s each on 16 vCPUs (AMD EPYC).", "HSE06 single point with a search for lower states in our DFT code, 2 runs (208 to 209 atoms): 30 to 34 s each on one H100.", "HSE06 relaxation in our DFT code (207 atoms): 17 s on one H200.", "HSE06 single point with a search for lower states in our DFT code, 3 runs (207 atoms): 27 to 39 s each on one H200.", "HISS single point with a search for lower states in our DFT code, 4 runs (207 to 208 atoms): 49 to 67 s each on one H200.", "TASK single point with a search for lower states in our DFT code, 4 runs (207 to 208 atoms): 84 to 272 s each on 16 vCPUs (AMD EPYC).", "r²SCAN relaxation in our DFT code, 9 runs (209 atoms): 12 to 23 s each on one H100.", "relaxations with a learned potential, and not DFT, 2 runs (209 atoms): 6 to 7 s each on one shared H100.", "r²SCAN single point with a search for lower states in our DFT code (209 atoms): 11 s on one H100.", "HSE06 relaxation in our DFT code (209 atoms): 16 s on one H100.", "HISS single point with a search for lower states in our DFT code (209 atoms): 45 s on one H100.", "r²SCAN displacements of hydrogen in our DFT code (209 atoms): 261 s on 16 vCPUs (AMD EPYC 9755)."]}